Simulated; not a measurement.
{"formula": "YMgCuP2", "space_group": "P3m1", "property": "electronic permittivity and Born charges", "method": {"name": "HSE06 perturbation theory, with the ions held, on the structure from r²SCAN", "program": "dft", "known_error": "In our tests of HSE06 on 19 crystals without moments, the electronic permittivity was typically 2% from the measured one, and at worst 35% too low."}, "notes": ["The indices and the reflectance, at normal incidence, hold well below the gap and above the vibrations, and the polarisability is by Clausius and Mossotti's relation. A single permittivity is a mean over directions, and the single index and the reflectance follow from the mean electronic permittivity. The principal indices are listed lowest first, and the birefringence is their spread.", "Tensors have x along a and y in the plane of a and b, and a Born tensor is that of the atom at its site's listed position, with a row for each direction of the field. An element's sites are numbered in the structure's order.", "The structure's stability wasn't tested in HSE06."], "caution": "Some of these results are doubtful; see the notes after them.", "values": {"electronic_permittivity": 10.8, "refractive_index": 3.28, "principal_refractive_indices": [3.271, 3.271, 3.311], "birefringence": 0.04, "reflectance_below_the_gap": 0.284, "electronic_polarisability_Å3_per_formula_unit": 17.3, "electronic_permittivity_tensor": [[10.7, 0, 0], [0, 10.7, 0], [0, 0, 11.0]], "born_charges_e": [{"site": "Y", "mean": 3.72, "tensor": [[3.95, 0, 0], [0, 3.95, 0], [0, 0, 3.27]]}, {"site": "Mg", "mean": 2.05, "tensor": [[1.84, 0, 0], [0, 1.84, 0], [0, 0, 2.47]]}, {"site": "Cu", "mean": 0.5, "tensor": [[0.3, 0, 0], [0, 0.3, 0], [0, 0, 0.9]]}, {"site": "P1", "mean": -2.89, "tensor": [[-2.81, 0, 0], [0, -2.81, 0], [0, 0, -3.06]]}, {"site": "P2", "mean": -3.38, "tensor": [[-3.28, 0, 0], [0, -3.28, 0], [0, 0, -3.58]]}]}, "structure": {"cell": {"a": 4.022, "c": 6.752}, "sites": [["Y", "1a", 0, 0, 0], ["Mg", "1b", "1/3", "2/3", 0.3996], ["Cu", "1c", "2/3", "1/3", 0.6759], ["P", "1b", "1/3", "2/3", 0.767], ["P", "1c", "2/3", "1/3", 0.2575]], "relaxed_in": "r²SCAN", "starting_structure": "a calculated one, made by putting other elements into a structure from the Materials Project or the Crystallography Open Database and relaxing it with the learned potential PET-OMat"}, "ground_state": {"method": "r²SCAN", "program": "dft", "energy_above_hull_meV_per_atom": 0, "magnetic_order": "none"}, "notes_on_the_results": {"notes": ["Where the gap without exact exchange is narrow or closed, as it is here, HSE06's electronic permittivity can be far off.", "The remaining notes are on the crystal's structure and ground state.", "In r²SCAN, a gap as narrow as this crystal's is often half the real one, or less."]}, "run_times": {"this_property": ["HSE06 single point (5 atoms, 144 k-points): 13 s on 16 vCPUs (AMD EPYC).", "HSE06 DFPT permittivity and Born charges with their ground state (5 atoms, 144 k-points, 600-point k-mesh for the field's response in a reduced basis, 1,568-point k-mesh for the sum of the electric susceptibility, 18-point k-mesh for the exact exchange in that response): 4.4 min on 32 vCPUs (AMD EPYC).", "Together these used 2.4 vCPU-hours."]}}